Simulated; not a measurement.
{"formula": "Mn2(PO4)Cl", "space_group": "Pna2_1", "property": "infrared spectrum", "method": {"name": "r²SCAN+U (U = 1.7 eV on Mn), from the harmonic vibrations at Γ and the Born charges, with those charges from Berry phases, and with the electronic permittivity in HSE06", "program": "dft", "known_error": "In our tests of r²SCAN on 200 measured infrared and Raman lines of 41 crystals, half of the frequencies were within 1.6% and nine in ten within 7%, soft ones worst, but no intensity was compared with a measurement; none of those tests was on a magnet."}, "notes": ["In our tests HSE06's electronic permittivity was 5% below the measured one in MnO, and 7 to 25% below PBEsol+U's in four oxides.", "By symmetry, the optical modes are 24A2, seen in Raman spectra alone; and 23A1 + 23B1 + 23B2, seen in both Raman and infrared spectra.", "Only a few kinds of bond are examined in naming a mode's motion, so it may also stretch others.", "The lines are at their harmonic, transverse frequencies. Stability away from Γ wasn't calculated. Intensities are areas, averaged over directions and for a mole of the formula as it's written. A relative one has the largest as 100, and is null where symmetry forbids the line. Brackets give the direction of the field that is absorbed. Only the main shares of the kinetic energy are given.", "The remaining notes are on the crystal's structure and ground state.", "In our tests on oxides of divalent Mn or Ni, the gap in r²SCAN with a U was mostly too narrow, by up to 1.8 eV.", "r²SCAN+U can choose the wrong magnetic order, or give one to a crystal that really has none."], "caution": "Some of these results are doubtful; see the notes after them.", "values": {"infrared_active_lines": 69, "strongest_line_cm-1": 1018, "its_intensity_km_per_mol": 804, "total_intensity_km_per_mol": 4486, "highest_polar_longitudinal_frequency_cm-1": 1104, "lines": [{"frequency_cm-1": 66, "symmetry": "A1 (∥ c)", "relative_intensity": 0, "raman_active": true, "kinetic_energy": "Mn 58%, O 24%"}, {"frequency_cm-1": 67, "symmetry": "A2", "relative_intensity": null, "raman_active": true, "kinetic_energy": "Cl 40%, Mn 32%, O 24%"}, {"frequency_cm-1": 70, "symmetry": "B1 (∥ a)", "relative_intensity": 0, "raman_active": true, "kinetic_energy": "Mn 51%, O 33%"}, {"frequency_cm-1": 73, "symmetry": "B2 (∥ b)", "relative_intensity": 0, "raman_active": true, "kinetic_energy": "Mn 59%, O 26%"}, {"frequency_cm-1": 80, "symmetry": "A2", "relative_intensity": null, "raman_active": true, "kinetic_energy": "Mn 44%, O 28%, Cl 25%"}, {"frequency_cm-1": 91, "symmetry": "A1 (∥ c)", "relative_intensity": 3, "raman_active": true, "kinetic_energy": "Cl 46%, Mn 29%, O 19%"}, {"frequency_cm-1": 102, "symmetry": "B1 (∥ a)", "relative_intensity": 0, "raman_active": true, "kinetic_energy": "Mn 65%, Cl 18%, O 17%"}, {"frequency_cm-1": 103, "symmetry": "A1 (∥ c)", "relative_intensity": 0, "raman_active": true, "kinetic_energy": "Cl 45%, O 22%, Mn 20%"}, {"frequency_cm-1": 103, "symmetry": "B2 (∥ b)", "relative_intensity": 0, "raman_active": true, "kinetic_energy": "Cl 59%, O 23%"}, {"frequency_cm-1": 104, "symmetry": "A2", "relative_intensity": null, "raman_active": true, "kinetic_energy": "Mn 82%"}, {"frequency_cm-1": 111, "symmetry": "B2 (∥ b)", "relative_intensity": 0, "raman_active": true, "kinetic_energy": "Mn 53%, O 33%"}, {"frequency_cm-1": 115, "symmetry": "A2", "relative_intensity": null, "raman_active": true, "kinetic_energy": "Mn 37%, Cl 34%, O 18%"}, {"frequency_cm-1": 115, "symmetry": "B1 (∥ a)", "relative_intensity": 1, "raman_active": true, "kinetic_energy": "Cl 50%, Mn 33%"}, {"frequency_cm-1": 118, "symmetry": "A1 (∥ c)", "relative_intensity": 2, "raman_active": true, "kinetic_energy": "Mn 46%, O 38%"}, {"frequency_cm-1": 132, "symmetry": "A2", "relative_intensity": null, "raman_active": true, "kinetic_energy": "Mn 54%, Cl 26%, O 16%"}, {"frequency_cm-1": 135, "symmetry": "B2 (∥ b)", "relative_intensity": 0, "raman_active": true, "kinetic_energy": "Cl 51%, Mn 21%, O 19%"}, {"frequency_cm-1": 136, "symmetry": "A1 (∥ c)", "relative_intensity": 0, "raman_active": true, "kinetic_energy": "Mn 72%, O 17%"}, {"frequency_cm-1": 136, "symmetry": "B1 (∥ a)", "relative_intensity": 0, "raman_active": true, "kinetic_energy": "O 38%, Mn 38%"}, {"frequency_cm-1": 140, "symmetry": "B2 (∥ b)", "relative_intensity": 0, "raman_active": true, "kinetic_energy": "Mn 69%, O 22%"}, {"frequency_cm-1": 141, "symmetry": "A2", "relative_intensity": null, "raman_active": true, "kinetic_energy": "O 68%, Mn 18%"}, {"frequency_cm-1": 142, "symmetry": "B1 (∥ a)", "relative_intensity": 0, "raman_active": true, "kinetic_energy": "Cl 56%, O 36%"}, {"frequency_cm-1": 147, "symmetry": "A1 (∥ c)", "relative_intensity": 0, "raman_active": true, "kinetic_energy": "Mn 54%, Cl 36%"}, {"frequency_cm-1": 155, "symmetry": "B1 (∥ a)", "relative_intensity": 0, "raman_active": true, "kinetic_energy": "Mn 69%"}, {"frequency_cm-1": 163, "symmetry": "B2 (∥ b)", "relative_intensity": 8, "raman_active": true, "kinetic_energy": "Cl 43%, Mn 38%"}, {"frequency_cm-1": 166, "symmetry": "B1 (∥ a)", "relative_intensity": 0, "raman_active": true, "kinetic_energy": "Mn 36%, Cl 33%, O 31%"}, {"frequency_cm-1": 166, "symmetry": "A2", "relative_intensity": null, "raman_active": true, "kinetic_energy": "Mn 56%, O 29%"}, {"frequency_cm-1": 178, "symmetry": "B2 (∥ b)", "relative_intensity": 26, "raman_active": true, "kinetic_energy": "O 37%, Mn 36%, Cl 25%"}, {"frequency_cm-1": 183, "symmetry": "A1 (∥ c)", "relative_intensity": 2, "raman_active": true, "kinetic_energy": "O 42%, Mn 30%, Cl 24%"}, {"frequency_cm-1": 188, "symmetry": "A2", "relative_intensity": null, "raman_active": true, "kinetic_energy": "Cl 54%, Mn 27%, O 18%"}, {"frequency_cm-1": 196, "symmetry": "B2 (∥ b)", "relative_intensity": 0, "raman_active": true, "kinetic_energy": "Mn 50%, O 40%"}, {"frequency_cm-1": 198, "symmetry": "A1 (∥ c)", "relative_intensity": 4, "raman_active": true, "kinetic_energy": "Mn 58%, O 28%"}, {"frequency_cm-1": 203, "symmetry": "B1 (∥ a)", "relative_intensity": 8, "raman_active": true, "kinetic_energy": "Mn 55%, O 36%"}, {"frequency_cm-1": 206, "symmetry": "B1 (∥ a)", "relative_intensity": 11, "raman_active": true, "kinetic_energy": "Mn 50%, O 40%"}, {"frequency_cm-1": 207, "symmetry": "B2 (∥ b)", "relative_intensity": 6, "raman_active": true, "kinetic_energy": "O 44%, Mn 34%, Cl 17%"}, {"frequency_cm-1": 207, "symmetry": "A2", "relative_intensity": null, "raman_active": true, "kinetic_energy": "Mn 47%, Cl 43%"}, {"frequency_cm-1": 213, "symmetry": "A1 (∥ c)", "relative_intensity": 3, "raman_active": true, "kinetic_energy": "O 46%, Mn 29%, Cl 16%"}, {"frequency_cm-1": 214, "symmetry": "B2 (∥ b)", "relative_intensity": 6, "raman_active": true, "kinetic_energy": "Mn 44%, O 34%"}, {"frequency_cm-1": 214, "symmetry": "A1 (∥ c)", "relative_intensity": 0, "raman_active": true, "kinetic_energy": "O 53%, Cl 26%, Mn 16%"}, {"frequency_cm-1": 221, "symmetry": "A2", "relative_intensity": null, "raman_active": true, "kinetic_energy": "Cl 37%, O 29%, Mn 26%"}, {"frequency_cm-1": 222, "symmetry": "B2 (∥ b)", "relative_intensity": 1, "raman_active": true, "kinetic_energy": "Mn 48%, O 40%"}, {"frequency_cm-1": 225, "symmetry": "B1 (∥ a)", "relative_intensity": 6, "raman_active": true, "kinetic_energy": "O 46%, Mn 31%"}, {"frequency_cm-1": 230, "symmetry": "A1 (∥ c)", "relative_intensity": 18, "raman_active": true, "kinetic_energy": "Mn 40%, O 33%", "motion": "stretches Mn–O"}, {"frequency_cm-1": 231, "symmetry": "A2", "relative_intensity": null, "raman_active": true, "kinetic_energy": "O 49%, Mn 39%"}, {"frequency_cm-1": 237, "symmetry": "A2", "relative_intensity": null, "raman_active": true, "kinetic_energy": "O 44%, Mn 36%, P 16%", "motion": "shifts PO₄ groups"}, {"frequency_cm-1": 244, "symmetry": "A1 (∥ c)", "relative_intensity": 13, "raman_active": true, "kinetic_energy": "Mn 48%, Cl 38%"}, {"frequency_cm-1": 248, "symmetry": "B1 (∥ a)", "relative_intensity": 1, "raman_active": true, "kinetic_energy": "Cl 59%, O 19%, Mn 16%"}, {"frequency_cm-1": 261, "symmetry": "B1 (∥ a)", "relative_intensity": 0, "raman_active": true, "kinetic_energy": "Mn 62%, O 24%"}, {"frequency_cm-1": 262, "symmetry": "A2", "relative_intensity": null, "raman_active": true, "kinetic_energy": "Mn 59%, O 34%"}, {"frequency_cm-1": 268, "symmetry": "B2 (∥ b)", "relative_intensity": 0, "raman_active": true, "kinetic_energy": "Mn 47%, Cl 40%"}, {"frequency_cm-1": 291, "symmetry": "A2", "relative_intensity": null, "raman_active": true, "kinetic_energy": "O 62%, Mn 20%, P 17%", "motion": "stretches Mn–O"}, {"frequency_cm-1": 291, "symmetry": "B1 (∥ a)", "relative_intensity": 0, "raman_active": true, "kinetic_energy": "O 67%, Mn 17%", "motion": "stretches Mn–O"}, {"frequency_cm-1": 312, "symmetry": "A1 (∥ c)", "relative_intensity": 0, "raman_active": true, "kinetic_energy": "O 79%", "motion": "turns PO₄ groups"}, {"frequency_cm-1": 312, "symmetry": "A1 (∥ c)", "relative_intensity": 3, "raman_active": true, "kinetic_energy": "O 60%, Mn 33%", "motion": "stretches Mn–O"}, {"frequency_cm-1": 314, "symmetry": "B2 (∥ b)", "relative_intensity": 5, "raman_active": true, "kinetic_energy": "O 69%, Mn 16%", "motion": "turns PO₄ groups"}, {"frequency_cm-1": 324, "symmetry": "A2", "relative_intensity": null, "raman_active": true, "kinetic_energy": "O 60%, P 24%", "motion": "stretches Mn–O"}, {"frequency_cm-1": 327, "symmetry": "B2 (∥ b)", "relative_intensity": 2, "raman_active": true, "kinetic_energy": "O 72%, Mn 15%", "motion": "turns PO₄ groups"}, {"frequency_cm-1": 342, "symmetry": "B1 (∥ a)", "relative_intensity": 18, "raman_active": true, "kinetic_energy": "O 64%, Mn 22%", "motion": "stretches Mn–O"}, {"frequency_cm-1": 390, "symmetry": "A1 (∥ c)", "relative_intensity": 1, "raman_active": true, "kinetic_energy": "O 96%", "motion": "bends PO₄ groups"}, {"frequency_cm-1": 393, "symmetry": "A2", "relative_intensity": null, "raman_active": true, "kinetic_energy": "O 97%", "motion": "bends PO₄ groups"}, {"frequency_cm-1": 399, "symmetry": "B1 (∥ a)", "relative_intensity": 2, "raman_active": true, "kinetic_energy": "O 98%", "motion": "bends PO₄ groups"}, {"frequency_cm-1": 399, "symmetry": "B2 (∥ b)", "relative_intensity": 0, "raman_active": true, "kinetic_energy": "O 93%", "motion": "bends PO₄ groups"}, {"frequency_cm-1": 478, "symmetry": "A2", "relative_intensity": null, "raman_active": true, "kinetic_energy": "O 98%", "motion": "bends PO₄ groups"}, {"frequency_cm-1": 479, "symmetry": "B1 (∥ a)", "relative_intensity": 0, "raman_active": true, "kinetic_energy": "O 98%", "motion": "bends PO₄ groups"}, {"frequency_cm-1": 500, "symmetry": "A1 (∥ c)", "relative_intensity": 0, "raman_active": true, "kinetic_energy": "O 97%", "motion": "bends PO₄ groups"}, {"frequency_cm-1": 501, "symmetry": "B2 (∥ b)", "relative_intensity": 2, "raman_active": true, "kinetic_energy": "O 97%", "motion": "bends PO₄ groups"}, {"frequency_cm-1": 530, "symmetry": "B1 (∥ a)", "relative_intensity": 18, "raman_active": true, "kinetic_energy": "O 74%, P 25%", "motion": "bends PO₄ groups"}, {"frequency_cm-1": 531, "symmetry": "A1 (∥ c)", "relative_intensity": 0, "raman_active": true, "kinetic_energy": "O 74%, P 24%", "motion": "bends PO₄ groups"}, {"frequency_cm-1": 537, "symmetry": "B2 (∥ b)", "relative_intensity": 0, "raman_active": true, "kinetic_energy": "O 77%, P 21%", "motion": "bends PO₄ groups"}, {"frequency_cm-1": 541, "symmetry": "A2", "relative_intensity": null, "raman_active": true, "kinetic_energy": "O 78%, P 21%", "motion": "bends PO₄ groups"}, {"frequency_cm-1": 582, "symmetry": "B1 (∥ a)", "relative_intensity": 0, "raman_active": true, "kinetic_energy": "O 78%, P 21%", "motion": "bends PO₄ groups"}, {"frequency_cm-1": 585, "symmetry": "A2", "relative_intensity": null, "raman_active": true, "kinetic_energy": "O 79%, P 19%", "motion": "bends PO₄ groups"}, {"frequency_cm-1": 586, "symmetry": "B2 (∥ b)", "relative_intensity": 20, "raman_active": true, "kinetic_energy": "O 73%, P 25%", "motion": "bends PO₄ groups"}, {"frequency_cm-1": 589, "symmetry": "A1 (∥ c)", "relative_intensity": 0, "raman_active": true, "kinetic_energy": "O 74%, P 24%", "motion": "bends PO₄ groups"}, {"frequency_cm-1": 604, "symmetry": "A1 (∥ c)", "relative_intensity": 28, "raman_active": true, "kinetic_energy": "O 76%, P 23%", "motion": "bends PO₄ groups"}, {"frequency_cm-1": 608, "symmetry": "B2 (∥ b)", "relative_intensity": 0, "raman_active": true, "kinetic_energy": "O 75%, P 24%", "motion": "bends PO₄ groups"}, {"frequency_cm-1": 623, "symmetry": "B1 (∥ a)", "relative_intensity": 6, "raman_active": true, "kinetic_energy": "O 78%, P 21%", "motion": "bends PO₄ groups"}, {"frequency_cm-1": 633, "symmetry": "A2", "relative_intensity": null, "raman_active": true, "kinetic_energy": "O 80%, P 17%", "motion": "bends PO₄ groups"}, {"frequency_cm-1": 946, "symmetry": "B1 (∥ a)", "relative_intensity": 11, "raman_active": true, "kinetic_energy": "O 95%", "motion": "stretches P–O"}, {"frequency_cm-1": 946, "symmetry": "A2", "relative_intensity": null, "raman_active": true, "kinetic_energy": "O 98%", "motion": "stretches P–O symmetrically"}, {"frequency_cm-1": 948, "symmetry": "A1 (∥ c)", "relative_intensity": 0, "raman_active": true, "kinetic_energy": "O 98%", "motion": "stretches P–O symmetrically"}, {"frequency_cm-1": 950, "symmetry": "B2 (∥ b)", "relative_intensity": 0, "raman_active": true, "kinetic_energy": "O 99%", "motion": "stretches P–O symmetrically"}, {"frequency_cm-1": 979, "symmetry": "B1 (∥ a)", "relative_intensity": 93, "raman_active": true, "kinetic_energy": "O 64%, P 36%", "motion": "stretches P–O antisymmetrically"}, {"frequency_cm-1": 1001, "symmetry": "A1 (∥ c)", "relative_intensity": 19, "raman_active": true, "kinetic_energy": "O 60%, P 40%", "motion": "stretches P–O antisymmetrically"}, {"frequency_cm-1": 1012, "symmetry": "A2", "relative_intensity": null, "raman_active": true, "kinetic_energy": "O 58%, P 42%", "motion": "stretches P–O antisymmetrically"}, {"frequency_cm-1": 1018, "symmetry": "B2 (∥ b)", "relative_intensity": 100, "raman_active": true, "kinetic_energy": "O 58%, P 42%", "motion": "stretches P–O antisymmetrically"}, {"frequency_cm-1": 1019, "symmetry": "A1 (∥ c)", "relative_intensity": 0, "raman_active": true, "kinetic_energy": "O 58%, P 41%", "motion": "stretches P–O antisymmetrically"}, {"frequency_cm-1": 1022, "symmetry": "B2 (∥ b)", "relative_intensity": 10, "raman_active": true, "kinetic_energy": "O 60%, P 39%", "motion": "stretches P–O antisymmetrically"}, {"frequency_cm-1": 1042, "symmetry": "A1 (∥ c)", "relative_intensity": 87, "raman_active": true, "kinetic_energy": "O 58%, P 42%", "motion": "stretches P–O antisymmetrically"}, {"frequency_cm-1": 1045, "symmetry": "B2 (∥ b)", "relative_intensity": 0, "raman_active": true, "kinetic_energy": "O 57%, P 43%", "motion": "stretches P–O antisymmetrically"}, {"frequency_cm-1": 1058, "symmetry": "B1 (∥ a)", "relative_intensity": 5, "raman_active": true, "kinetic_energy": "O 57%, P 42%", "motion": "stretches P–O antisymmetrically"}, {"frequency_cm-1": 1066, "symmetry": "A2", "relative_intensity": null, "raman_active": true, "kinetic_energy": "O 59%, P 41%", "motion": "stretches P–O antisymmetrically"}, {"frequency_cm-1": 1080, "symmetry": "B1 (∥ a)", "relative_intensity": 0, "raman_active": true, "kinetic_energy": "O 57%, P 42%", "motion": "stretches P–O antisymmetrically"}, {"frequency_cm-1": 1081, "symmetry": "A2", "relative_intensity": null, "raman_active": true, "kinetic_energy": "O 58%, P 42%", "motion": "stretches P–O antisymmetrically"}]}, "structure": {"cell": {"a": 11.416, "b": 8.097, "c": 4.916}, "sites": [["Mn", "4a", 0.1201, 0.1043, 0], ["Mn", "4a", 0.1241, 0.6539, 0.0039], ["P", "4a", 0.1637, 0.878, 0.4544], ["O", "4a", 0.0444, 0.8756, 0.3015], ["O", "4a", 0.1494, 0.8782, 0.7645], ["O", "4a", 0.2258, 0.0358, 0.355], ["O", "4a", 0.2287, 0.7227, 0.3544], ["Cl", "4a", 0.066, 0.3788, 0.2637]], "relaxed_in": "r²SCAN+U (U = 1.7 eV on Mn)", "starting_structure": "a measured one from the Crystallography Open Database"}, "ground_state": {"method": "r²SCAN+U", "program": "dft", "energy_above_hull_meV_per_atom": 0, "magnetic_order": "antiferromagnetic"}, "notes_on_the_results": {"notes": ["The second strongest line, at 979 cm⁻¹, is 93% as strong as the strongest, so a small error could make them change places.", "The Born charges, as means over directions and each element's atoms, are 2.43 for Mn, 3.46 for P, −1.80 for O and −1.12 for Cl. A line's dipole needn't follow from the mean Born charges, since their principal values run from −2.58 to −1.01 for O and from −1.42 to −0.64 for Cl."]}, "run_times": {"this_property": ["r²SCAN+U finite-difference Γ-point phonons with their ground state (32 atoms, 24 k-points, spin-polarised): 28 min on 16 vCPUs (Intel Xeon).", "r²SCAN+U single point with Berry-phase polarisation, 49 runs (32 atoms, 30 k-points, spin-polarised): 15 to 66 s each on 16 vCPUs, summing to 26 min.", "HSE06 single point (32 atoms, 8 k-points, spin-polarised): 1.9 min on 16 vCPUs (Intel Xeon).", "HSE06 DFPT permittivity and Born charges with their ground state (32 atoms, 8 k-points, further k-points of its own for the field's response, spin-polarised): 16 min on 32 vCPUs (Intel Xeon).", "Together these used 24 vCPU-hours."]}}